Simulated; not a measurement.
{"formula": "Cr2F5", "space_group": "C2/c", "property": "vacancy", "of": {"defect": "F vacancy", "site": ["F", "8f", 0.1326, 0.2232, 0.6787], "charge": 0}, "method": {"name": "r²SCAN+U (U = 1 eV on Cr) supercell, relaxed in a fixed cell", "program": "dft", "known_error": ""}, "notes": ["It is in an antiferromagnetic supercell of 84 atoms that repeats every 10.3 Å.", "With a U, the energy of elemental F has a shift that is fitted to measured formation enthalpies.", "In the compound the chemical potential of F is at most its element's, and wherever it is lower, the vacancy costs less by as much.", "Only the neutral defect was calculated, though in a crystal with a gap a charged one may cost less.", "An element's sites are numbered in the order in which the structure lists them.", "The remaining notes are on the crystal's structure and ground state.", "In our tests on five chlorides and bromides, the gap in r²SCAN with a U was up to 1.5 eV too narrow. We have tested no fluoride, whose gap may be several eV too narrow.", "r²SCAN+U can choose the wrong magnetic order, or give one to a crystal that really has none."], "caution": "The crystal's structure or ground state is in some doubt; see the notes after the results.", "values": {"formation_energy_with_its_atom_put_in_its_element_eV": 5.26, "element_as": "F₂'s fitted energy", "change_of_net_moment_muB": 1.0}, "structure": {"cell": {"a": 7.809, "b": 7.456, "c": 7.131, "beta": 120.53}, "sites": [["Cr", "4c", 0.25, 0.25, 0], ["Cr", "4d", 0.25, 0.25, 0.5], ["F", "4e", 0, 0.1842, 0.25], ["F", "8f", 0.1326, 0.2232, 0.6787], ["F", "8f", 0.1811, 0.4957, 0.4603]], "relaxed_in": "r²SCAN+U (U = 1 eV on Cr)", "starting_structure": "a measured one from the Crystallography Open Database"}, "ground_state": {"method": "r²SCAN+U", "program": "dft", "energy_above_hull_meV_per_atom": 10, "magnetic_order": "antiferromagnetic"}, "notes_on_the_results": {"notes": ["Of the sites that DFT relaxed, the cheapest is F2.", "Relaxing moves the nearest atoms: 2 Cr by up to 0.11 Å inwards.", "The crystal's gap in r²SCAN+U is 1.18 eV, and the vacancy leaves no level deep in it, and no free electrons or holes. Its filled levels lie up to about 0.2 eV above the valence band, so any electrons that it frees lie there or lower.", "Taken as a simple anion's, the vacancy frees one electron. A U can hold it on single atoms, so relaxations were started with it on chosen atoms, and with none chosen. In the lowest, it goes mainly to 1 Cr at 1.9 Å from the empty site. The moment within that atom's sphere is 2.9 μB, against 2.4 in the crystal. Every start ended in that state. Other placements may be lower.", "A learned potential (PET-OMat) gave DFT its first guesses, and found no other low minimum by pushing the atoms around this vacancy. Also relaxed: F1, 0.02 eV higher (its largest move is F's 0.26 Å); F3, 0.13 eV higher (its largest move is F's 0.19 Å).", "The remaining notes are on the crystal's structure and ground state.", "The lowest calculated mixture of competing phases rests on the fitted energy of Cr, with which that metal's compounds are usually off by 0.1 eV for each of its atoms, and seldom by over 0.3. Alloys and other metal-rich compounds of Cr are left out in r²SCAN+U, and one of them might lower the mixture.", "In rougher runs, whose k-points may differ, another magnetic order lies only 0.6 meV per Cr above the one that is given, and has a gap in r²SCAN+U that is about 0.4 eV wider."]}, "run_times": {"this_property": ["The learned potential PET-OMat, relaxations of a supercell with a vacancy (83 atoms, 3 defect positions): 2.8 min on 16 vCPUs (Intel Xeon).", "r²SCAN+U relaxation in a fixed cell, 10 runs (8 k-points, spin-polarised): from 2.1 min (84 atoms, 6 steps) to 6.5 min (83 atoms, 6 steps) on 16 vCPUs (Intel Xeon), summing to 31 min.", "r²SCAN+U single point (28 atoms, 24 k-points, spin-polarised): 57 s on 4 vCPUs (Intel Xeon).", "r²SCAN+U single point, 4 runs (spin-polarised): from 23 s (28 atoms, 81 k-points) to 5.5 min (83 atoms, 3×3×3 k-mesh) on 16 vCPUs, summing to 12 min.", "Together these used 12 vCPU-hours.", "Its runs, timed or not, include those on the perfect crystal, but not any shared ones behind its element's energy."]}}